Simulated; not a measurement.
{"formula": "BaGa2O4", "space_group": "P6_322", "property": "infrared spectrum", "method": {"name": "r²SCAN, from the harmonic vibrations at Γ and the Born charges", "program": "dft", "known_error": "In our tests of r²SCAN on 200 measured infrared and Raman lines of 41 crystals, half of the frequencies were within 1.6% and nine in ten within 7%, soft ones worst, but no intensity was compared with a measurement."}, "notes": ["By symmetry, the optical modes are 2A1 + 7E2, seen in Raman spectra alone; 4A2, seen in infrared spectra alone; 6E1, seen in both Raman and infrared spectra; and 4B1 + 3B2, seen in neither.", "Only a few kinds of bond are examined in naming a mode's motion, so it may also stretch others.", "The lines are at their harmonic, transverse frequencies, and a negative one is imaginary. Stability away from Γ wasn't calculated. Intensities are areas, averaged over directions and for a mole of the formula as it's written. A relative one has the largest as 100, and is null where symmetry forbids the line. Brackets give the direction of the field that is absorbed. Only the main shares of the kinetic energy are given.", "The remaining notes are on the crystal's structure and ground state.", "The gap in r²SCAN is typically 20 to 30% too narrow, by our tests."], "caution": "Some of these results are doubtful; see the notes after them.", "structure": {"cell": {"a": 5.311, "c": 9.127}, "sites": [["Ba", "2b", 0, 0, 0.25], ["Ga", "4f", "1/3", "2/3", 0.0502], ["O", "2c", "1/3", "2/3", 0.25], ["O", "6g", 0.3314, 0, 0]], "relaxed_in": "r²SCAN", "starting_structure": "a calculated one from the Open Quantum Materials Database"}, "values": {"infrared_active_lines": 10, "strongest_line_cm-1": null, "as_calculated_for_the_unstable_structure": {"strongest_line_cm-1": 704, "its_intensity_km_per_mol": 959, "total_intensity_km_per_mol": 3881, "highest_polar_longitudinal_frequency_cm-1": 881, "lines": [{"frequency_cm-1": -78, "symmetry": "E1 (⊥ c)", "relative_intensity": 14, "raman_active": true, "kinetic_energy": "O 95%"}, {"frequency_cm-1": 43, "symmetry": "E2", "relative_intensity": null, "raman_active": true, "kinetic_energy": "O 59%, Ga 38%"}, {"frequency_cm-1": 74, "symmetry": "E2", "relative_intensity": null, "raman_active": true, "kinetic_energy": "Ba 96%"}, {"frequency_cm-1": 93, "symmetry": "A2 (∥ c)", "relative_intensity": 14, "raman_active": false, "kinetic_energy": "Ba 60%, Ga 26%"}, {"frequency_cm-1": 108, "symmetry": "E1 (⊥ c)", "relative_intensity": 11, "raman_active": true, "kinetic_energy": "Ba 55%, Ga 26%, O 19%"}, {"frequency_cm-1": 122, "symmetry": "B1", "relative_intensity": null, "raman_active": false, "kinetic_energy": "Ba 95%"}, {"frequency_cm-1": 133, "symmetry": "E2", "relative_intensity": null, "raman_active": true, "kinetic_energy": "O 62%, Ga 37%"}, {"frequency_cm-1": 178, "symmetry": "B1", "relative_intensity": null, "raman_active": false, "kinetic_energy": "Ga 84%"}, {"frequency_cm-1": 217, "symmetry": "E2", "relative_intensity": null, "raman_active": true, "kinetic_energy": "O 87%"}, {"frequency_cm-1": 241, "symmetry": "B2", "relative_intensity": null, "raman_active": false, "kinetic_energy": "Ga 66%, O 34%"}, {"frequency_cm-1": 253, "symmetry": "E1 (⊥ c)", "relative_intensity": 19, "raman_active": true, "kinetic_energy": "Ga 79%, O 21%"}, {"frequency_cm-1": 266, "symmetry": "E2", "relative_intensity": null, "raman_active": true, "kinetic_energy": "Ga 68%, O 32%"}, {"frequency_cm-1": 271, "symmetry": "E1 (⊥ c)", "relative_intensity": 20, "raman_active": true, "kinetic_energy": "O 88%"}, {"frequency_cm-1": 277, "symmetry": "A2 (∥ c)", "relative_intensity": 52, "raman_active": false, "kinetic_energy": "O 75%, Ga 24%"}, {"frequency_cm-1": 300, "symmetry": "A1", "relative_intensity": null, "raman_active": true, "kinetic_energy": "Ga 94%"}, {"frequency_cm-1": 393, "symmetry": "B2", "relative_intensity": null, "raman_active": false, "kinetic_energy": "O 69%, Ga 31%"}, {"frequency_cm-1": 443, "symmetry": "B1", "relative_intensity": null, "raman_active": false, "kinetic_energy": "O 96%"}, {"frequency_cm-1": 465, "symmetry": "A1", "relative_intensity": null, "raman_active": true, "kinetic_energy": "O 94%"}, {"frequency_cm-1": 487, "symmetry": "E1 (⊥ c)", "relative_intensity": 94, "raman_active": true, "kinetic_energy": "O 68%, Ga 32%", "motion": "stretches Ga–O"}, {"frequency_cm-1": 492, "symmetry": "E2", "relative_intensity": null, "raman_active": true, "kinetic_energy": "O 69%, Ga 31%", "motion": "stretches Ga–O"}, {"frequency_cm-1": 693, "symmetry": "A2 (∥ c)", "relative_intensity": 56, "raman_active": false, "kinetic_energy": "O 94%", "motion": "stretches Ga–O"}, {"frequency_cm-1": 704, "symmetry": "E1 (⊥ c)", "relative_intensity": 100, "raman_active": true, "kinetic_energy": "O 89%", "motion": "stretches Ga–O"}, {"frequency_cm-1": 705, "symmetry": "E2", "relative_intensity": null, "raman_active": true, "kinetic_energy": "O 89%", "motion": "stretches Ga–O"}, {"frequency_cm-1": 758, "symmetry": "B2", "relative_intensity": null, "raman_active": false, "kinetic_energy": "O 97%", "motion": "stretches Ga–O"}, {"frequency_cm-1": 850, "symmetry": "A2 (∥ c)", "relative_intensity": 24, "raman_active": false, "kinetic_energy": "O 97%", "motion": "stretches Ga–O"}, {"frequency_cm-1": 874, "symmetry": "B1", "relative_intensity": null, "raman_active": false, "kinetic_energy": "O 93%", "motion": "stretches Ga–O"}]}}, "ground_state": {"method": "r²SCAN", "program": "dft", "energy_above_hull_meV_per_atom": 29, "magnetic_order": "none"}, "notes_on_the_results": {"notes": ["The second strongest line, at 487 cm⁻¹, is 94% as strong as the strongest, so a small error could make them change places. No line or strength counts as a value, since the structure is unstable.", "The Born charges, as means over directions and each element's atoms, are 2.65 for Ba, 2.67 for Ga and −2.00 for O. A line's dipole needn't follow from the mean Born charges, since their principal values run from −3.02 to −1.51 for O.", "An imaginary frequency means that in r²SCAN the crystal would distort along that vibration. Moving the atoms along the vibration at 78i cm⁻¹ would lower the space group to C2, or further, depending on how its components are combined.", "The remaining notes are on the crystal's structure and ground state.", "The crystal lies 29 meV per atom above another structure of this formula, one built by analogy with a form of BaFe₂O₄, in space group Cmc2_1."]}, "run_times": {"this_property": ["r²SCAN DFPT Γ-point phonons, permittivity and Born charges with their ground state (14 atoms, 75 k-points, further k-points of its own for the field's response): 34 s on 16 vCPUs (AMD EPYC)."]}}